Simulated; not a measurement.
{"formula": "Ca2MgSi2O7", "space_group": "P-42_1m", "property": "relaxed structure and ground state", "method": {"name": "vdW-DF2", "program": "VASP 6.6.1", "in_general": "The crystal is relaxed with density functional theory in VASP, a plane-wave PAW code, using vdW-DF2, a nonlocal van der Waals functional, with spin. DFT starts from a learned potential's guess (PET-MAD or PET-OMat) where that lies near the starting structure, and from the starting structure too where the guess goes far. A few collinear magnetic orders are tried wherever a moment survives, and the relaxation keeps the starting symmetry unless such an order lowers it. All this is at 0 K, for perfectly ordered crystals, without zero-point energy, spin–orbit coupling or a Hubbard U. VASP gives the energies, forces and stresses, and our own optimiser moves the atoms and the cell, with the stress corrected for the finite cutoff."}, "values": {"volume_Å3_per_atom": 13.38, "density_g_per_cm3": 2.82, "formation_energy_eV_per_atom": -3.249, "band_gap_eV": 4.39, "least_direct_gap_eV": 4.83, "magnetic_order": "none"}, "structure": {"cell": {"a": 7.949, "c": 5.083}, "sites": [["Ca", "4e", 0.169, 0.669, 0.4966], ["Mg", "2a", 0, 0, 0], ["Si", "4e", 0.3592, 0.8592, 0.0673], ["O", "2c", 0, 0.5, 0.8143], ["O", "4e", 0.3581, 0.8581, 0.7483], ["O", "8f", 0.0822, 0.1848, 0.7839]], "relaxed_in": "vdW-DF2", "starting_structure": "a calculated one from the Materials Project", "before_relaxation": {"space_group": "P-42_1m", "cell": {"a": 7.908, "c": 5.053}, "sites": [["Ca", "4e", 0.1699, 0.6699, 0.4973], ["Mg", "2a", 0, 0, 0], ["Si", "4e", 0.3591, 0.8591, 0.0693], ["O", "2c", 0, 0.5, 0.8135], ["O", "4e", 0.3573, 0.8573, 0.7495], ["O", "8f", 0.082, 0.1848, 0.7809]]}}, "notes_on_the_results": {"notes": ["Relaxed Ca₂MgSi₂O₇: space group P-42_1m, 24 atoms in the primitive cell, 13.38 Å³ per atom, 2.82 g/cm³", "Neighbours: Ca has 8 O at 2.44 to 2.78 Å. Mg has 4 O at 1.95 Å [MgO₄ tetrahedron]. Si has 4 O (1 at 1.62, 2 at 1.65 and 1 at 1.69 Å) [SiO₄ tetrahedron, angles 102 to 117°]. O1 has 2 Si at 1.69 Å (138° apart) and 2 Ca at 2.49 Å. O2 has 1 Si at 1.62 Å and 3 Ca (1 at 2.48 and 2 at 2.78 Å). O3 has 1 Si at 1.65 Å, 1 Mg at 1.95 Å and 2 Ca at 2.44 and 2.73 Å. The shortest Ca–Si distance is 3.05 Å, Mg–Si 3.09 Å, Si–Si 3.17 Å, Ca–Ca 3.80 Å and Ca–Mg 3.89 Å.", "Formation energy: −3.249 eV per atom, from fcc Ca (space group Fm-3m), hcp Mg (space group P6_3/mmc), Si (space group Fd-3m) and O₂ molecules.", "Magnetism: no moments survive from a start with parallel spins.", "Band gap (vdW-DF2): 4.39 eV, indirect, from Z to Γ. The least direct gap is 4.83 eV, at Γ."]}, "run_times": {"this_calculation": ["The learned potential PET-MAD, first guess at the structure, which DFT may not use (24 atoms): 12 s on 4 vCPUs (Intel Xeon).", "VASP, vdW-DF2 single point, 2 runs (24 atoms): 69 s (16 k-points, spin-polarised, light settings) and 1.9 min (72 k-points) on 32 vCPUs.", "The learned potential PET-OMat, finite-difference Hessian to precondition DFT's relaxation (24 atoms): 19 s on 4 vCPUs (Intel Xeon).", "VASP, vdW-DF2 relaxation (24 atoms, 16 k-points, 6 steps): 3.8 min on 32 vCPUs (Intel Xeon).", "VASP, vdW-DF2 single point with band energies (24 atoms, 24 k-points, bands at 58 k-points): 2.3 min on 32 vCPUs (AMD EPYC).", "Together these used 4.9 vCPU-hours."]}}